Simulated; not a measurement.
{"property": "migration barrier of a dopant or an impurity", "host": "YOF", "host_structure": "rhombohedral", "guest": "In", "defect": "interstitial In", "charge": 3, "unpaired_electrons": 0, "choice_of_charge": "A rough first look in r²SCAN tried the charges +3 and +1. This one was taken as the lowest of those over part of the gap. It needn't be the stable one at a given Fermi level.", "definition": "The highest point of the lowest path that was found on which the guest can travel without end in at least one direction, counted from the defect's lowest form (a form is a relaxed local minimum), at a fixed charge and spin. As for diffusion in equilibrium, the path needn't pass through that form, though a guest that starts there has to get out of it first. The guest may take a host atom's site while that atom stays beside it (within 3.3 Å for the lowest form, unless the path has a lower one, and about 4.7 Å on the way, or 0.3 Å more in the larger cell). It leaves out the energy to form the defect, and any trapping at others.", "method": "Plane-wave PAW DFT in our DFT code, on the host's r²SCAN lattice, with the supercell fixed and all atoms free. Forms were relaxed from many starts and joined by climbing-image elastic bands, in r²SCAN at 420 eV, in 96 sites with one mean-value k-point. The search then went on from its low forms and hops in 288 sites with the Γ point. In all it took 149 relaxations and 95 bands in r²SCAN. r²SCAN's barrier is from single points on the deciding structures, at 520 eV with one mean-value k-point. HSE06's adds to each of those the change from r²SCAN to HSE06 in the 96-site cell, where both relaxed the forms and the bands. HSE06 had no search of its own. The barrier has no spin polarisation. Single points at 420 eV, with the searches' k-points, then tested the lowest form and the highest saddle against r²SCAN's triplet and, if that lay under 2.5 eV above, against a start with opposite spins. Warnings about magnetism can come from those. A charged cell has a uniform background, and no correction, which would nearly cancel in a barrier. There is no zero-point, thermal, spin–orbit or added dispersion term.", "known_errors": "Against measured barriers of interstitials, r²SCAN missed 13 in covalent semiconductors, mostly silicon, by 0.11 eV on average (at worst 0.75 too low); 5 of H, Li and He in TiO₂, SnO₂ and In₂O₃ by 0.42 eV on average (at worst 1.15 too low); and 10 loosely measured ones, most in nitrides, by 0.43 eV on average (at worst 1.15 too low). HSE06 did about as well. None was of a halogen or in HfO₂, ZrO₂ or Al₂O₃, and a measured barrier can include trapping or be along a harder direction. The search can miss a lower form or path. A second one, with other random starts and twice the effort, moved 3 of 97 barriers by over 0.1 eV. VASP, on the same structures, came within 0.02 eV of 18 r²SCAN barriers of closed-shell defects in hosts with a gap, on average, and 0.11 at worst.", "doubts": ["Some of these results are doubtful; see the notes after them."], "migration_barrier_eV": {"r2SCAN": 3.51, "HSE06": 3.38}, "r2SCAN_barrier_is_for_travel": "within the (0 0 1) plane", "directions": {"about": "These are r²SCAN's as relaxed, and those by extent count from form A. Directions and planes are in the conventional cell, and stand for their equivalents, which together may span more dimensions than one path does. All but the lowest had a lighter search, and so are upper bounds.", "r2SCAN_barriers_by_extent_of_travel_eV": {"within the (0 0 1) plane": 3.51, "in all three dimensions": 3.96}}, "path": {"about": "Structures and energies here are r²SCAN's as relaxed, before the final single points, and energies count from form A. A letter stands for all of a form's copies by symmetry, and a hop may be taken either way. Up to five of the lowest forms are listed, with those on the path. Other atoms than those named may lie well off their sites.", "forms": {"A": {"r2SCAN_energy_eV": 0.0, "is": "In between the sites. Nearest to the guest are 2 O at 2.04 Å and 6 F at 2.26 Å."}, "B": {"r2SCAN_energy_eV": 0.18, "is": "In between the sites. Nearest to the guest are 6 O at 2.21 Å and 2 F at 2.57 Å."}, "C": {"r2SCAN_energy_eV": 0.7, "is": "In 0.5 Å from a site of Y, with a displaced Y atom 3.1 Å from it. Nearest to the guest are 4 O at 2.05 to 2.18 Å and 1 F at 2.41 Å."}, "D": {"r2SCAN_energy_eV": 1.79, "is": "In 0.4 Å from a site of Y, with a displaced Y atom 2.9 Å from it. Nearest to the guest are 3 O at 2.04 to 2.22 Å and 3 F at 2.14 to 2.28 Å."}, "E": {"r2SCAN_energy_eV": 2.96, "is": "In between the sites. Nearest to the guest are 3 O at 2.04 to 2.20 Å and 3 F at 2.21 to 2.35 Å."}}, "hops": [{"hop": 1, "between": ["B", "C"], "largest_moves": "Y by 2.4 Å and In by 2.2 Å", "r2SCAN_energies_along_it_eV": [0.18, 0.54, 1.89, 2.43, 2.46, 2.5, 2.57, 2.9, 2.4, 1.07, 0.7]}, {"hop": 2, "between": ["C", "C"], "largest_moves": "Y by 3.7 Å and In by 0.4 Å", "r2SCAN_energies_along_it_eV": [0.7, 0.96, 2.21, 3.13, 3.32, 3.51, 3.31, 3.12, 2.14, 0.94, 0.7], "is_the_highest": true}], "a_sequence_of_hops_that_repeats": [1, 2, 1], "at_the_highest_saddle": "Nearest to the guest are 4 O at 1.98 to 2.06 Å.", "r2SCAN_top_of_the_lowest_path_found_that_passes_through_A_as_relaxed_eV": 3.96}, "r2SCAN_as_relaxed_by_sites_in_the_supercell_eV": {"96": 3.15, "288": 3.51, "96, for the larger cell's form and saddle": 3.3}, "structures": {"about": "The cells are the host's r²SCAN ones. The atoms are those within 4.5 Å of the guest, in Å from it, as r²SCAN relaxed them. The saddle needn't lie beside the lowest form.", "space_group": "R-3m (166)", "conventional_cell_ang": [[3.796, 0.0, 0.0], [-1.898, 3.288, 0.0], [0.0, 0.0, 18.905]], "supercell_ang": [[15.185, 0.0, 0.0], [7.593, 13.151, 0.0], [0.0, 0.0, 18.905]], "lowest_form": ["In 0.00 0.00 0.00", "O 0.00 0.00 -2.04", "O 0.00 0.00 2.04", "F 0.00 -2.17 -0.61", "F -1.88 1.09 -0.61", "F 1.88 1.09 -0.61", "F 1.88 -1.09 0.61", "F 0.00 2.17 0.62", "F -1.88 -1.08 0.62", "Y -2.08 -1.20 -1.87", "Y 2.08 -1.20 -1.87", "Y 0.00 2.40 -1.87", "Y -2.08 1.20 1.87", "Y 2.08 1.20 1.87", "Y 0.00 -2.40 1.87", "F -3.80 -2.20 -0.70", "F 0.00 -4.39 0.70", "F -3.80 2.20 0.70", "F 3.80 -2.20 -0.70", "F 3.80 2.20 0.70", "F 0.00 4.39 -0.70", "O 1.90 -3.31 -2.32", "O -3.82 0.01 -2.32", "O 1.92 3.31 -2.32", "O -1.92 -3.31 2.32", "O 3.82 -0.01 2.32", "O -1.90 3.32 2.32", "O -1.90 -3.32 -2.32", "O 3.82 0.01 -2.32", "O -1.92 3.31 -2.32", "O 1.92 -3.31 2.32", "O 1.91 3.32 2.32", "O -3.82 -0.01 2.32"], "highest_saddle": ["In 0.00 0.00 0.00", "O -0.15 0.09 1.97", "O 1.72 -0.99 -0.26", "O -1.85 -0.74 -0.53", "O -0.28 1.98 -0.53", "Y -0.59 0.34 -2.59", "F -0.26 -2.20 -2.05", "F 1.78 1.33 -2.05", "Y 1.89 -1.09 2.10", "Y -2.17 -1.02 2.06", "Y -0.19 2.39 2.06", "F 1.16 -0.67 -3.09", "F -2.46 1.42 -2.24", "F -0.17 -2.23 2.99", "F 1.85 1.26 2.99", "Y 1.73 -3.21 -0.96", "Y 3.64 0.11 -0.96", "O 1.76 -3.18 1.33", "O 3.64 0.07 1.33", "F -2.18 1.26 2.97", "Y -2.04 -3.19 -0.99", "Y 1.74 3.36 -0.99", "O -2.09 -3.08 1.25", "O 1.63 3.35 1.25", "Y -4.02 0.15 -0.93", "Y -2.14 3.41 -0.93", "O -3.94 0.05 1.30", "O -2.02 3.39 1.30", "O -0.16 -4.28 -0.38", "O 3.62 2.28 -0.38"]}, "notes_on_the_results": {"doubts": ["r²SCAN's barrier changed by +0.36 eV from the smaller supercell to the larger, so it may not be converged in the cell's size.", "In r²SCAN the search met a form with two or more host atoms on other elements' sites, 3.2 eV under the path's top. It doesn't follow such forms, and a path through them could be lower.", "The lowest form's or the saddle's largest moves, in the smaller cell and then in HSE06, add up to over 0.8 Å, so HSE06's value is less sure."]}, "warnings_in_any_run_including_those_set_aside": {"cutoff_below_recommended": "The cutoff of 420 eV is below the recommended 500 eV.", "neb_end_point": "The last end point is at least 0.518 eV higher than another geometry on the same side of the energy maximum, so the barrier from this end point is underestimated.", "barrier_in_doubt": "Irregular forces or failed SCFs left it unclear whether the highest-energy image is a first-order saddle point."}, "run_times": ["a first look at one charge, with several r²SCAN relaxations side by side, in our DFT code (97 atoms): 200 s on 16 vCPUs (AMD EPYC).", "a stretch of the search, which is many r²SCAN relaxations and elastic bands, in our DFT code, 4 runs (97 to 289 atoms): 3,504 to 6,811 s each on 16 vCPUs (AMD EPYC).", "r²SCAN single point, in our DFT code, 2 runs (97 atoms): 20 to 26 s each on 16 vCPUs (AMD EPYC).", "r²SCAN single point, at the higher cutoff and on the finer mesh, in our DFT code, 4 runs (289 atoms): 104 to 130 s each on 16 vCPUs (AMD EPYC).", "relaxations in r²SCAN and then in HSE06, in our DFT code, 2 runs (97 atoms): 91 to 105 s each on 16 vCPUs (AMD EPYC).", "elastic bands in r²SCAN and then in HSE06, with their ends' relaxations, in our DFT code, 2 runs (97 atoms): 683 to 937 s each on 16 vCPUs (AMD EPYC).", "HSE06 single point, in our DFT code (97 atoms): 68 s on 16 vCPUs (AMD EPYC).", "r²SCAN single points that test a closed shell against spin-polarised states, in our DFT code, 3 runs (97 to 289 atoms): 69 to 297 s each on 16 vCPUs (AMD EPYC)."]}